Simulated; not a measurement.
{"formula": "TiAuIn", "space_group": "F-43m", "property": "lattice thermal conductivity", "of": {"temperature_K": 600}, "method": {"name": "the phonons' Boltzmann equation with three-phonon, four-phonon and isotope scattering, and wave-like tunnelling between branches, on forces from r²SCAN", "program": "The DFT code, phono3py 4.13 and FourPhonon 1.3, with our own scripts for the force constants", "known_error": "In our test of r²SCAN near 300 K on 44 crystals that are bonded in three dimensions, it lay typically 13% above single crystals' measured values and 50% above polycrystals', and one in ten was off by a factor of 2."}, "notes": ["The crystal is taken as perfectly ordered, and any mixing of its elements on one kind of site, as in a solid solution, would usually lower the conductivity, and greatly if their masses differ widely.", "The conductivity is a mean over directions, for the perfect lattice as it is at 0 K, whether or not that survives to this temperature.", "The force constants were fitted to the forces in 78 randomly displaced supercells, with Born charges found by perturbation theory with r²SCAN.", "The strongest bonds set the cubic forces' share, which says little of a loosely held atom.", "The carriers' medians are weighted by the heat that each mode carries, and that of the free path needn't be the product of the other two. These medians follow whichever modes still carry the heat, so more scattering can raise them.", "Branches are counted from the lowest at each wavevector.", "The phonons' mesh has 4,913 wavevectors, and a listed mode's share of the heat is that of all its equivalent wavevectors together. The modes nearest Γ also stand for the longer waves that the mesh misses, so their shares, and those of the lowest frequencies, depend on the mesh.", "Tunnelling between branches is in the conductivity, and is left out of the shares of the heat and of the medians.", "The grains' walls are taken to scatter every phonon.", "Wavevectors q are in the reciprocal axes of the conventional cell.", "The values leave out spin–orbit coupling.", "The remaining notes are on the crystal's structure and ground state.", "In an intermetallic compound, boride, carbide or silicide of a transition metal, the gap in r²SCAN can be too wide as well as too narrow."], "caution": "The crystal's structure or ground state is in some doubt; see the notes after the results.", "structure": {"cell": {"a": 6.29}, "sites": [["Ti", "4a", 0, 0, 0], ["Au", "4c", 0.25, 0.25, 0.25], ["In", "4b", 0.5, 0.5, 0.5]], "relaxed_in": "r²SCAN", "starting_structure": "a calculated one from the Alexandria database"}, "values": {"conductivity_W_per_m_K": 6.1, "isotopically_pure_conductivity_W_per_m_K": 6.1, "conductivity_in_100_nm_grains_W_per_m_K": 3.3, "frequency_below_which_heat_is_carried_in_100_nm_grains_cm-1": {"50%": 57, "90%": 127}, "percent_of_heat_by_the_lowest_three_branches_in_100_nm_grains": 90, "lattice_thermal_diffusivity_mm2_per_s": 3.1, "isochoric_heat_capacity_MJ_per_m3_K": 1.97, "heat_carriers": {"median_free_path_nm": 70, "median_speed_km_per_s": 2.2, "median_lifetime_ps": 28, "percent_of_heat_capacity_that_carries_half_the_heat": 0.83}, "frequency_below_which_heat_is_carried_cm-1": {"50%": 40, "90%": 94}, "percent_of_heat_by_frequency_cm-1": {"0 to 20": 8, "20 to 40": 42, "40 to 60": 22, "60 to 80": 14, "80 to 100": 5, "100 to 120": 3, "120 to 140": 1, "over 140": 5}, "percent_of_heat_by_branch": {"1": 27, "2": 24, "3": 43, "4": 2, "5": 0, "6": 1, "7 to 9": 2}, "modes_that_carry_the_most_heat": [{"branch": 3, "at": "q = (1/17, 1/17, 1/17)", "equivalent_wavevectors": 8, "frequency_cm-1": 24, "speed_km_per_s": 4.4, "lifetime_ps": 180, "percent_of_heat": 11.4}, {"branch": 3, "at": "q = (2/17, 0, 0)", "equivalent_wavevectors": 6, "frequency_cm-1": 26, "speed_km_per_s": 4.0, "lifetime_ps": 150, "percent_of_heat": 5.5}, {"branch": 3, "at": "q = (3/17, 1/17, 1/17)", "equivalent_wavevectors": 24, "frequency_cm-1": 44, "speed_km_per_s": 4.0, "lifetime_ps": 29, "percent_of_heat": 3.2}, {"branch": 3, "at": "q = (2/17, 2/17, 0)", "equivalent_wavevectors": 12, "frequency_cm-1": 38, "speed_km_per_s": 4.1, "lifetime_ps": 46, "percent_of_heat": 3.0}, {"branch": 2, "at": "q = (3/17, 1/17, 1/17)", "equivalent_wavevectors": 24, "frequency_cm-1": 24, "speed_km_per_s": 2.2, "lifetime_ps": 74, "percent_of_heat": 2.6}, {"branch": 1, "at": "q = (3/17, 1/17, 1/17)", "equivalent_wavevectors": 24, "frequency_cm-1": 22, "speed_km_per_s": 2.2, "lifetime_ps": 73, "percent_of_heat": 2.5}, {"branch": 2, "at": "q = (2/17, 2/17, 0)", "equivalent_wavevectors": 12, "frequency_cm-1": 21, "speed_km_per_s": 2.3, "lifetime_ps": 97, "percent_of_heat": 2.0}, {"branch": 1, "at": "q = (1/17, 1/17, 1/17)", "equivalent_wavevectors": 8, "frequency_cm-1": 11, "speed_km_per_s": 2.1, "lifetime_ps": 130, "percent_of_heat": 1.8}], "heat_capacity_weighted_anharmonic_linewidth_percent_of_frequency": 1.8, "cubic_forces_at_classical_thermal_displacements_percent_of_harmonic": 24, "four_phonon_percent_of_heat_carrying_phonons_scattering": 12, "tunnelling_percent_of_conductivity": 1}, "ground_state": {"method": "r²SCAN", "program": "dft", "energy_above_hull_meV_per_atom": 4, "magnetic_order": "none"}, "notes_on_the_results": {"notes": ["The conductivity would be 15% higher without four-phonon scattering, and 2% lower in the relaxation-time approximation.", "Our own correction for the longest sound waves, which phono3py's mesh samples poorly, gives 12% of the conductivity.", "By the fitted force constants, the lowest optical mode at Γ is 165 cm⁻¹, with 67% of its kinetic energy on In and 32% on Au; and the lowest mode of the waves that double the cell, at L, is 65 cm⁻¹, moving the atoms mostly across the wavevector, with 66% of its kinetic energy on Au and 30% on In. A mode can be low because its atoms are heavy, so these shares needn't show which atom is held most loosely.", "A separate calculation of its harmonic spectrum, by frozen waves, found no imaginary mode at its own wavevectors.", "The remaining notes are on the crystal's structure and ground state.", "Learned potentials relaxed some other structures of this formula and put them higher, and DFT didn't calculate them, so one may still be lower."]}, "run_times": {"this_property": ["Drawing of randomly displaced supercells: 1 s on 4 vCPUs (AMD EPYC).", "r²SCAN single point, 74 runs: from 10 s (18 atoms, 18 k-points) to 40 s (27 atoms, 16 k-points) on 4 vCPUs, summing to 27 min.", "r²SCAN single point, 8 runs (30 atoms): from 11 s to 23 s (both of those: 16 k-points) on 16 vCPUs (AMD EPYC), summing to 2.3 min.", "r²SCAN DFPT permittivity and Born charges with their ground state (3 atoms, 7×7×7 k-mesh, further k-points of its own for the field's response): 10 s on 4 vCPUs (AMD EPYC).", "phono3py and FourPhonon, phonon Boltzmann transport with three-phonon scattering and randomly sampled four-phonon processes, after a fit of force constants to given forces (3 atoms, 4,913 three-phonon q-points): 70 s on 16 vCPUs (AMD EPYC).", "Together these used 2.7 vCPU-hours."]}}